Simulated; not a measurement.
{"formula": "Rb2(OH)Br", "space_group": "P2_1/m", "property": "large polarons", "method": {"name": "r²SCAN+rVV10, by Fröhlich's model and Feynman's solution of it, from the band masses, the Born charges and the vibrations at Γ, with the response to a field in r²SCAN", "program": "dft", "known_error": "In our tests on six simple semiconductors and halides, the electrons' coupling lay within 20% of the value that follows from measurements in five (listed by Devreese, arXiv:cond-mat/0004497) and was half of it in CuCl (whose measured phonon we took from memory), and holes, edges of d or f bands and compounds of Pb, Bi or Po weren't tested."}, "notes": ["Spin–orbit coupling is left out. Where an edge is made of the levels of Br, other than s levels, it can change that carrier's mass severalfold, and the other values change with the mass.", "Masses are in electron masses, at the polar phonons' energy from each band edge, and α is the Fröhlich coupling. The model leaves out short-range forces, which can trap a carrier whatever its α.", "Here k is in the reciprocal vectors of the cell that is given.", "The remaining notes are on the crystal's structure and ground state.", "The gap in r²SCAN+rVV10 is typically 20 to 30% too narrow, by our tests."], "caution": "Some of these results are doubtful; see the notes after them.", "structure": {"cell": {"a": 6.848, "b": 4.43, "c": 8.845, "beta": 108.38}, "sites": [["Rb", "2e", 0.207, 0.25, 0.3831], ["Rb", "2e", 0.2175, 0.25, 0.9643], ["O", "2e", 0.808, 0.25, 0.8291], ["H", "2e", 0.6595, 0.25, 0.7886], ["Br", "2e", 0.6764, 0.25, 0.3016]], "relaxed_in": "r²SCAN+rVV10", "starting_structure": "a calculated one from the Materials Project"}, "values": {"electron_frohlich_coupling": 3.41, "electron_polaron_binding_meV": 90, "electron_polaron_mass_m_e": 0.83, "hole_frohlich_coupling": null, "hole_polaron_binding_meV": null, "hole_polaron_mass_m_e": null, "mean_longitudinal_polar_phonon_meV": 25}, "ground_state": {"method": "r²SCAN+rVV10", "program": "dft", "energy_above_hull_meV_per_atom": 9, "magnetic_order": "none"}, "notes_on_the_results": {"notes": ["ε∞ is 2.46 and ε₀ is 5.48, and 1/ε∞ − 1/ε₀, as a mean over directions, is 0.224. The longitudinal polar modes that screen most lie between 13 and 66 meV. One mean stands for them only roughly.", "Electrons, at Γ: the conductivity mass is 0.40, and α uses ⟨√m⟩² = 0.40. Summed over the polar modes, α is 3.41, and with a mean phonon of 25 meV the length √(ħ/2mω) is 19.5 Å. The polaron is bound by 89.9 meV, and its mass is 0.83.", "Holes, at the zone-boundary point k = (0.5, 0, 0): the conductivity mass is 3.9, and α uses ⟨√m⟩² = 4.7. Summed over the polar modes, α is 11.65, and with a mean phonon of 25 meV the length √(ħ/2mω) is 5.7 Å. The polaron is bound by 427 meV, and its mass is 2600. With the band's anisotropy, the coupling is taken to add to the polaron's mass as α = 14.48 would in a round band. By direction and band, the masses run from about 1.9 to 15 or more, so one mass stands for them only roughly. The polaron's binding and mass are unsure, since so strongly coupled a carrier may well trap itself and hop, which a large polaron's model doesn't describe. None of these numbers for the holes counts as a value, since in r²SCAN+rVV10 another valley at a point near k = (0.49, 0.49, −0.49), or a flat stretch of the band, lies within 0.05 eV of their edge, and the model leaves that out."]}, "run_times": {"this_property": ["r²SCAN+rVV10 finite-difference Γ-point phonons with their ground state (10 atoms, 36 k-points): 47 s on 16 vCPUs (AMD EPYC).", "r²SCAN DFPT permittivity and Born charges with their ground state (10 atoms, 36 k-points, further k-points of its own for the field's response): 10 s on 16 vCPUs (AMD EPYC).", "r²SCAN+rVV10 single point with band energies, 2 runs (10 atoms, 36 k-points, bands at 105 k-points): 6 to 8 s each on 16 vCPUs (AMD EPYC).", "r²SCAN+rVV10 single point with band energies, 2 runs (10 atoms, 36 k-points): 7 s (bands at 16 k-points) and 8 s (bands at 23 k-points) on 4 vCPUs (AMD EPYC).", "Together these used 20 vCPU-minutes."]}}